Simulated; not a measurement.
{"material": "amorphous La₂Si₂O₇", "defect": "C in place of O", "method": "These results are calculated by density functional theory, in the hybrid HSE06 unless a key names another functional. The film is modelled by 6 periodic cells, with no surface, which were chosen from 8 for a low energy, a wide gap and few dangling bonds. First the learned potential PET-MAD-S 1.6 quenched them from the melt at about 70 K/ps, with springs to keep hot anions from pairing. r²SCAN then aged each by keeping whichever of over 100 local disturbances lowered it, and r²SCAN+rVV10 relaxed it to zero stress. Plain r²SCAN then relaxed its atoms once more. Each site is a random O atom of a cell. The film only relaxes about the defect, and isn't melted or annealed with it, so an impurity that was there during growth may be bonded otherwise. Our plane-wave PAW DFT code relaxed each charge at fixed volume and spin, first in r²SCAN (500 eV) from distorted starts and from the neighbouring charges' structures, and then in HSE06 (450 eV) from the best of those, at Γ. Spin–orbit coupling and zero-point motion are left out. Charged cells have Kumagai and Oba's correction, and vertical levels that of Gake et al., both in our own code, with the film's dielectric constants from perturbation theory in r²SCAN, at Γ in one to three of its cells.", "known_error": "In our tests, mostly on vacancies, H and main-group guests in oxides and nitrides, a site's thermodynamic level in HSE06 moved by 0.05 eV in VASP at the same structures (root mean square), by 0.2 in a cell four times as large, and by 0.2 with 60% more starts, which moved a mean of six sites by 0.1. Most hardly moved, and a few by 1 eV or more. Those starts moved HSE06's vertical levels by 0.4 eV, and formation energies in both HSE06 and r²SCAN by 0.2, apart from two sites in Si₃N₄. Where we compared them, HSE06's gaps of such cells lay from about 1.5 eV under measured ones (SiO₂ and AlN) to about 1 over (Nb₂O₅), so whether a level near an edge is in a real film's gap isn't settled.", "check_against_measurements": "In HSE06, eleven vertical levels in amorphous oxides were 0.9 eV from measured absorption, photoemission and detrapping energies (root mean square), which misses our bar of 0.6, though an absorption also has the attraction that these leave out. The error in a change was 1.2 eV, against 2.1 for predicting none. HSE06's thermodynamic levels in two silicate glasses failed against redox potentials in melts: under 80% of pairs were in order, and changes were worse than predicting none. A melt compensates each charge and these cells don't, and the errors follow the defect's charge, by about 1 eV for each unit.", "definitions": "A level is the Fermi level at which two relaxed charges are equal in energy, whatever barrier lies between them. A vertical level keeps the atoms of its first charge, and has no attraction between electron and hole. Each method's edges are its own highest filled and lowest empty levels of the same cell with nothing added. They can be tail states, and they and the film's own traps can lie on the miscoordinated atoms that a fast quench leaves. U is the level at which a charge gains an electron less that at which it loses one. It is given only at sites where every carrier is on or beside the defect, so its mean needn't be the difference of the mean levels. A carrier counts as spread if under about half of it lies in a sphere of 15 atoms' volume. So small a cell can't hold a shallow, hydrogen-like state. A state with no unpaired electron is spin-restricted. Each method has its own state of each charge, which is the lowest that it found, except that one with a spread carrier has to be 0.7 eV lower to count, and one with a carrier trapped elsewhere 0.5 eV. Charges that weren't tried can be lower, as the film itself can trap further carriers. A bond is any contact within 0.45 Å of the covalent radii's sum that no third atom bridges at over 80°. Formation energies have the Fermi level at the method's own valence edge, and exchange atoms with graphite and O₂ molecules. They leave out what the glass itself gained, where undoing the defect shows a gain. An atom's spin or share is that in its Voronoi cell.", "charges_tried": ["+2", "+1", "0", "−1", "−2"], "site": "5 of 6", "place_angstrom": [9.35, 1.18, 7.39], "bonds_of_the_O_that_was_there_in_r2scan": "Si at 1.61, La at 2.30, La at 2.44 Å", "the_host_cells_atoms_by_number_of_bonds_in_r2scan": {"La": {"7": 4, "8": 13, "9": 3}, "O": {"2": 2, "3": 37, "4": 31}, "Si": {"4": 20}}, "structure_before_relaxing_made_from_the_r2scan_host": {"lattice_angstrom": [[11.786, 0.058, 0.11], [0.051, 11.281, -0.24], [0.107, -0.241, 11.636]], "positions_angstrom": {"La1": [4.78, 4.21, 3.66], "La2": [4.64, 8.33, 8.77], "La3": [4.33, 10.48, 3.99], "La4": [0.31, 7.92, 4.21], "La5": [5.18, 3.74, 9.41], "La6": [7.48, 11.22, 8.01], "La7": [5.59, -0.11, 11.48], "La8": [0.71, 4.44, 2.29], "La9": [8.58, 6.7, 8.09], "La10": [9.68, 0.58, 11.57], "La11": [11.52, 8.8, 8.54], "La12": [2.45, 5.19, 6.98], "La13": [11.77, 4.0, 9.86], "La14": [10.41, 7.96, 0.88], "La15": [6.3, 6.34, 0.72], "La16": [2.99, 0.35, 8.51], "La17": [12.07, 11.17, 2.31], "La18": [8.87, 5.41, 3.88], "La19": [8.49, 3.2, 6.7], "La20": [7.99, 10.57, 2.6], "O21": [4.79, 10.36, 1.65], "O22": [6.49, 4.02, 1.76], "O23": [2.78, 7.4, 10.29], "O24": [6.23, 8.9, 3.96], "O25": [8.56, 5.87, 1.37], "O26": [8.06, 9.65, 6.59], "O27": [0.55, 6.13, 5.84], "O28": [2.44, 9.76, 0.33], "O29": [11.92, 0.78, 7.49], "O30": [6.97, 8.13, 9.32], "O31": [4.5, 5.45, 10.89], "O32": [4.48, 1.74, 5.13], "O33": [2.77, 1.44, 0.52], "O34": [9.53, 3.14, 4.54], "O35": [11.97, 8.89, 2.26], "O36": [10.41, 8.49, 6.34], "O37": [2.8, 3.29, 2.46], "O38": [3.59, 2.59, 7.53], "O39": [2.21, 9.66, 9.34], "O40": [0.2, 4.15, 7.41], "O41": [1.77, 1.69, 9.85], "O42": [11.02, 6.5, 8.27], "O43": [6.56, 6.21, 3.85], "O44": [0.2, 0.73, 0.2], "O45": [4.75, 5.94, 8.18], "O46": [3.5, 8.15, 1.96], "O47": [9.44, 8.17, 9.94], "O48": [12.16, 8.43, 10.85], "O49": [7.64, 8.42, 0.37], "O50": [4.57, 5.13, 5.78], "O51": [6.71, 3.13, 4.75], "O52": [9.6, 1.11, 2.65], "O53": [2.24, 4.91, 9.64], "O54": [4.41, 5.82, 2.05], "O55": [9.76, 5.34, 6.28], "O56": [11.77, 2.39, 3.24], "O57": [9.77, 10.25, 0.97], "O58": [2.67, 7.62, 7.2], "O59": [8.24, 7.52, 5.2], "O60": [10.84, 5.45, 0.23], "O61": [4.05, 9.81, 6.74], "O62": [7.81, 10.37, 10.43], "O63": [10.66, 1.94, 9.59], "O64": [0.79, 3.28, 0.23], "O65": [5.9, 7.36, 6.23], "O66": [2.18, 6.11, 0.66], "O67": [10.77, 6.39, 3.15], "O68": [6.58, 1.52, 6.77], "O69": [6.47, 0.42, 4.32], "O70": [4.89, 1.89, 2.09], "O71": [7.13, 4.95, 10.31], "O72": [6.96, 5.07, 7.14], "O73": [2.68, 8.84, 4.7], "O74": [7.47, 2.58, 9.24], "O75": [2.68, 0.6, 3.01], "O76": [1.42, 9.88, 6.72], "O77": [2.5, 3.5, 5.28], "O78": [9.9, 3.74, 2.1], "O79": [10.26, 10.76, 8.91], "O80": [7.21, 1.38, 1.05], "O81": [5.1, -0.34, 9.29], "O82": [2.03, 6.26, 3.23], "O83": [5.51, 2.39, 11.3], "O84": [0.24, 10.82, 4.57], "O85": [9.04, 3.42, 11.34], "O86": [2.29, 0.83, 6.03], "O87": [9.29, 4.47, 8.9], "O88": [9.38, 9.58, 4.1], "O89": [4.91, 8.66, 11.22], "Si90": [6.12, 2.6, 1.15], "Si91": [6.63, 7.56, 4.73], "Si92": [2.94, 5.83, 10.77], "Si93": [0.93, 11.26, 5.9], "Si94": [3.02, 6.6, 2.03], "Si95": [10.56, 0.88, 8.4], "Si96": [10.17, 2.49, 3.23], "Si97": [5.58, 5.83, 6.78], "Si98": [6.15, 1.7, 5.23], "Si99": [3.16, 2.26, 5.98], "Si100": [2.76, 8.93, 6.3], "Si101": [3.22, 1.8, 2.07], "Si102": [3.91, 9.25, 0.87], "Si103": [1.92, 8.78, 10.65], "Si104": [1.44, 1.59, 11.42], "Si105": [9.08, 8.95, 5.56], "Si106": [8.24, 3.81, 9.94], "Si107": [8.0, 8.72, 10.49], "Si108": [11.24, 5.53, 6.93], "Si109": [9.53, 4.71, 0.82], "C110": [9.35, 1.18, 7.39]}}, "gap_in_hse06_ev": 5.53, "gap_in_r2scan_ev": 4.51, "levels": [{"charges": "+2/+1", "above_valence_edge_in_hse06_ev": 2.71, "below_conduction_edge_in_hse06_ev": 2.82, "above_valence_edge_in_r2scan_ev": 2.14}, {"charges": "+1/0", "above_valence_edge_in_hse06_ev": 2.97, "below_conduction_edge_in_hse06_ev": 2.56, "above_valence_edge_in_r2scan_ev": 2.35}, {"charges": "0/−1", "above_valence_edge_in_hse06_ev": 4.21, "below_conduction_edge_in_hse06_ev": 1.32, "above_valence_edge_in_r2scan_ev": 3.41}, {"charges": "−1/−2", "above_valence_edge_in_hse06_ev": 3.84, "below_conduction_edge_in_hse06_ev": 1.69, "above_valence_edge_in_r2scan_ev": 3.28}, {"charges": "0/−2", "above_valence_edge_in_hse06_ev": 4.03, "below_conduction_edge_in_hse06_ev": 1.5, "above_valence_edge_in_r2scan_ev": 3.35}], "vertical_levels": [{"from_charge": "+2", "to_charge": "+1", "above_valence_edge_in_hse06_ev": 4.73, "below_conduction_edge_in_hse06_ev": 0.8}, {"from_charge": "+1", "to_charge": "+2", "above_valence_edge_in_hse06_ev": 0.96, "below_conduction_edge_in_hse06_ev": 4.57}, {"from_charge": "+1", "to_charge": "0", "above_valence_edge_in_hse06_ev": 4.78, "below_conduction_edge_in_hse06_ev": 0.75}, {"from_charge": "0", "to_charge": "+1", "above_valence_edge_in_hse06_ev": 1.24, "below_conduction_edge_in_hse06_ev": 4.29}, {"from_charge": "−1", "to_charge": "0", "above_valence_edge_in_hse06_ev": 1.63, "below_conduction_edge_in_hse06_ev": 3.9}, {"from_charge": "−1", "to_charge": "−2", "above_valence_edge_in_hse06_ev": 5.0, "below_conduction_edge_in_hse06_ev": 0.53}, {"from_charge": "−2", "to_charge": "−1", "above_valence_edge_in_hse06_ev": 2.69, "below_conduction_edge_in_hse06_ev": 2.84}], "u_by_charge_in_hse06_ev": {"+1": 0.26, "0": 1.24, "−1": -0.37}, "states_in_hse06": [{"charge": "+2", "unpaired_electrons": 0, "carriers": "on or beside the defect", "lowest_of_the_charges_tried_at_fermi_levels": "below 2.71 eV", "formation_energy_in_r2scan_ev": 3.65, "correction_included_in_hse06_ev": 0.42, "bonds_of_the_added_C": "O at 1.24, Si at 1.92, Si at 1.94 Å", "new_bonds_between_anions": ["O26–C110 at 1.24 Å"], "other_minima": [{"uncorrected_energy_over_this_in_hse06_ev": 0.54, "unpaired_electrons": 0}], "unpaired_electrons_tried_in_either_method": [0, 2], "starts": {"HSE06": 3, "r²SCAN": 19}, "largest_force_ev_per_angstrom": 0.028, "relaxed_positions_of_atoms_that_moved_over_0.15_angstrom": {"La1": [4.8, 3.76, 3.8], "La2": [4.78, 7.46, 9.07], "La3": [4.2, 10.66, 3.89], "La4": [0.58, 7.92, 4.17], "La5": [5.24, 3.4, 9.39], "La6": [6.45, 10.55, 7.83], "La8": [0.63, 4.54, 2.2], "La9": [8.81, 6.81, 7.84], "La10": [9.46, 0.36, 11.69], "La11": [11.47, 8.86, 8.83], "La12": [2.7, 4.96, 6.87], "La13": [11.69, 3.91, 9.72], "La14": [10.27, 7.99, 1.16], "La15": [6.28, 6.12, 0.73], "La16": [2.76, 0.15, 9.03], "La17": [11.95, 11.36, 2.67], "La18": [8.93, 5.6, 3.94], "La19": [8.71, 3.18, 6.77], "La20": [7.96, 10.87, 2.94], "O21": [4.72, 10.15, 1.64], "O22": [6.64, 3.78, 2.19], "O23": [2.57, 7.25, 10.41], "O24": [6.21, 9.61, 4.54], "O26": [9.89, 12.23, 5.42], "O27": [0.89, 6.16, 5.79], "O28": [2.3, 9.35, 0.68], "O29": [11.96, 0.12, 7.71], "O30": [6.97, 8.29, 8.84], "O31": [4.47, 5.52, 10.61], "O32": [4.75, 0.94, 6.21], "O33": [2.56, 1.49, 0.37], "O34": [9.08, 3.25, 4.39], "O35": [11.79, 9.12, 2.41], "O36": [10.55, 8.63, 6.5], "O38": [3.41, 2.5, 7.94], "O39": [1.76, 9.63, 9.76], "O40": [0.43, 4.22, 7.35], "O41": [1.12, 1.53, 9.88], "O42": [11.22, 6.58, 8.18], "O43": [7.38, 7.29, 4.02], "O44": [-0.04, 0.67, 0.48], "O45": [5.22, 5.4, 7.86], "O46": [4.11, 7.63, 1.29], "O47": [9.31, 8.23, 9.87], "O48": [11.96, 8.18, 11.14], "O49": [7.03, 8.17, -0.15], "O50": [4.72, 5.39, 5.36], "O51": [6.34, 3.05, 5.79], "O53": [2.17, 4.76, 9.6], "O54": [4.53, 5.45, 2.24], "O55": [10.08, 5.41, 6.16], "O56": [11.6, 2.63, 3.48], "O57": [9.12, 10.11, 1.06], "O58": [3.14, 7.28, 7.33], "O59": [8.03, 8.87, 6.2], "O61": [4.28, 9.57, 7.55], "O62": [7.54, 10.34, 10.22], "O63": [10.32, 2.19, 8.45], "O64": [0.51, 3.25, 0.25], "O66": [2.35, 5.7, 0.66], "O68": [7.32, 0.78, 6.6], "O69": [6.14, 1.0, 4.1], "O70": [4.74, 1.83, 1.9], "O72": [7.44, 5.41, 6.34], "O73": [3.25, 8.89, 5.05], "O74": [7.49, 2.84, 8.98], "O75": [2.54, 0.66, 2.88], "O76": [1.73, 9.48, 7.0], "O77": [3.13, 2.99, 5.4], "O79": [10.2, 10.95, 9.22], "O80": [7.19, 1.23, 1.24], "O81": [5.01, 0.56, 9.41], "O82": [2.14, 6.51, 3.02], "O83": [5.84, 2.58, 11.45], "O84": [0.65, 10.44, 4.74], "O85": [9.07, 3.5, 11.2], "O86": [2.36, 0.58, 6.42], "O87": [9.3, 4.69, 8.84], "O89": [4.55, 9.14, 10.83], "Si90": [6.21, 2.54, 1.32], "Si91": [6.83, 8.27, 5.14], "Si92": [2.85, 5.65, 10.73], "Si93": [1.18, 10.79, 6.17], "Si94": [3.26, 6.35, 1.91], "Si95": [10.47, 0.63, 8.23], "Si96": [10.01, 2.64, 3.23], "Si97": [5.86, 5.81, 6.4], "Si98": [6.24, 1.48, 5.64], "Si99": [3.4, 1.87, 6.47], "Si100": [3.2, 8.72, 6.64], "Si101": [3.06, 1.85, 1.91], "Si102": [3.92, 9.13, 0.71], "Si103": [1.7, 8.56, 10.95], "Si104": [1.08, 1.53, 11.49], "Si105": [9.49, 9.55, 5.72], "Si106": [8.22, 4.0, 9.84], "Si107": [7.79, 8.69, 10.24], "Si108": [11.53, 5.63, 6.88], "C110": [9.7, 0.09, 6.55]}}, {"charge": "+1", "unpaired_electrons": 1, "carriers": "on or beside the defect", "lowest_of_the_charges_tried_at_fermi_levels": "above 2.71 eV and below 2.97 eV", "formation_energy_in_r2scan_ev": 5.79, "correction_included_in_hse06_ev": 0.09, "bonds_of_the_added_C": "O at 1.34, Si at 1.88, Si at 1.90, La at 3.08 Å", "new_bonds_between_anions": ["O26–C110 at 1.34 Å"], "atoms_with_most_spin": [{"atom": "C110", "spin": 0.53}, {"atom": "O26", "spin": 0.27, "from_the_added_atom_angstrom": 1.3, "bonds": "C at 1.34, La at 2.57, La at 2.64 Å"}], "other_minima": [{"uncorrected_energy_over_this_in_hse06_ev": 0.14, "unpaired_electrons": 1}], "unpaired_electrons_tried_in_either_method": [1, 3], "starts": {"HSE06": 3, "r²SCAN": 25}, "largest_force_ev_per_angstrom": 0.021, "relaxed_positions_of_atoms_that_moved_over_0.15_angstrom": {"La1": [4.65, 3.95, 3.76], "La2": [4.69, 7.56, 9.03], "La3": [4.36, 10.6, 3.87], "La5": [5.24, 3.26, 9.31], "La6": [6.59, 10.59, 7.68], "La8": [0.67, 4.57, 2.17], "La9": [8.59, 6.57, 8.18], "La10": [9.49, 0.38, 11.62], "La11": [11.46, 8.83, 8.77], "La13": [11.67, 3.86, 9.7], "La14": [10.23, 7.97, 1.04], "La15": [6.25, 6.12, 0.67], "La16": [2.81, 0.2, 8.79], "La17": [12.21, 11.27, 2.4], "La19": [8.66, 3.0, 6.74], "La20": [8.34, 10.9, 3.09], "O22": [6.58, 3.95, 2.1], "O23": [2.58, 7.33, 10.42], "O24": [6.23, 9.52, 5.23], "O26": [9.08, 12.01, 5.37], "O27": [0.69, 6.25, 5.87], "O28": [2.27, 9.56, 0.58], "O29": [11.9, 0.27, 7.49], "O30": [6.91, 8.32, 9.01], "O31": [4.46, 5.59, 10.66], "O32": [4.47, 1.59, 5.31], "O33": [2.63, 1.47, 0.4], "O35": [11.75, 9.08, 2.32], "O36": [10.82, 8.73, 6.48], "O38": [3.47, 2.49, 7.67], "O39": [1.8, 9.66, 9.61], "O41": [1.33, 1.64, 9.81], "O43": [7.19, 7.09, 4.28], "O44": [0.03, 0.7, 0.28], "O45": [4.89, 5.33, 8.04], "O46": [3.98, 7.79, 1.33], "O47": [9.29, 8.19, 9.99], "O48": [11.98, 8.27, 11.1], "O49": [7.09, 8.23, 0.02], "O50": [4.67, 5.31, 5.54], "O51": [6.62, 3.11, 4.93], "O52": [9.83, 1.18, 2.63], "O54": [4.49, 5.63, 2.23], "O55": [9.85, 5.48, 6.22], "O56": [11.85, 2.58, 3.32], "O57": [9.26, 10.15, 1.04], "O58": [3.05, 7.41, 7.3], "O59": [8.23, 8.43, 6.42], "O61": [4.3, 9.67, 7.42], "O62": [7.61, 10.38, 10.3], "O63": [10.22, 2.07, 8.37], "O64": [0.59, 3.27, 0.2], "O65": [6.01, 7.25, 6.67], "O66": [2.3, 5.81, 0.66], "O68": [6.61, 1.31, 6.82], "O69": [6.36, 0.55, 4.17], "O71": [7.18, 5.06, 10.19], "O72": [7.2, 4.97, 6.86], "O73": [3.27, 8.88, 4.96], "O76": [1.76, 9.65, 6.86], "O77": [2.61, 3.36, 5.33], "O79": [10.25, 10.86, 9.12], "O81": [5.03, 0.58, 9.35], "O82": [2.09, 6.54, 3.06], "O83": [5.73, 2.62, 11.46], "O84": [0.6, 10.5, 4.57], "O86": [2.33, 0.67, 6.18], "O88": [9.48, 9.26, 4.25], "O89": [4.56, 9.2, 10.81], "Si90": [6.22, 2.62, 1.31], "Si91": [6.86, 8.07, 5.48], "Si93": [1.11, 10.9, 5.99], "Si94": [3.19, 6.48, 1.92], "Si95": [10.36, 0.52, 8.05], "Si96": [10.26, 2.62, 3.23], "Si97": [5.74, 5.61, 6.68], "Si99": [3.15, 2.11, 6.13], "Si100": [3.18, 8.82, 6.55], "Si101": [3.15, 1.85, 1.93], "Si102": [3.88, 9.26, 0.67], "Si103": [1.71, 8.67, 10.87], "Si104": [1.2, 1.57, 11.41], "Si105": [9.5, 9.38, 5.85], "Si107": [7.79, 8.73, 10.36], "Si108": [11.32, 5.68, 6.91], "C110": [9.27, -0.11, 6.63]}}, {"charge": "0", "unpaired_electrons": 0, "carriers": "on or beside the defect", "lowest_of_the_charges_tried_at_fermi_levels": "above 2.97 eV and below 4.03 eV", "formation_energy_in_r2scan_ev": 8.14, "bonds_of_the_added_C": "O at 1.50, Si at 1.85, La at 2.53, La at 2.60, La at 2.66 Å", "new_bonds_between_anions": ["O26–C110 at 1.50 Å"], "other_minima": [{"uncorrected_energy_over_this_in_hse06_ev": 0.34, "unpaired_electrons": 0}, {"uncorrected_energy_over_this_in_hse06_ev": 1.18, "unpaired_electrons": 2}], "unpaired_electrons_tried_in_either_method": [0, 2], "starts": {"HSE06": 4, "r²SCAN": 30}, "largest_force_ev_per_angstrom": 0.016, "relaxed_positions_of_atoms_that_moved_over_0.15_angstrom": {"La1": [4.65, 3.97, 3.81], "La2": [4.92, 7.81, 9.03], "La3": [4.3, 10.65, 3.99], "La4": [0.62, 7.91, 4.19], "La5": [5.27, 3.16, 9.48], "La6": [7.11, 11.31, 7.98], "La7": [5.57, 0.01, 11.67], "La8": [0.73, 4.57, 2.18], "La9": [8.55, 6.73, 7.75], "La10": [9.44, 0.39, 11.72], "La11": [11.26, 9.03, 8.66], "La13": [11.8, 3.72, 9.76], "La14": [10.39, 7.96, 1.03], "La15": [6.36, 6.18, 0.74], "La16": [2.9, 0.16, 8.82], "La17": [11.8, 11.1, 2.45], "La18": [8.92, 5.58, 3.82], "La19": [8.7, 3.16, 6.65], "La20": [8.03, 11.64, 3.86], "O21": [4.45, 10.29, 1.62], "O22": [6.55, 3.92, 2.21], "O23": [2.62, 7.35, 10.25], "O24": [6.49, 9.57, 3.81], "O25": [8.67, 5.89, 1.08], "O26": [8.57, 10.5, 6.17], "O27": [0.77, 6.3, 5.93], "O28": [2.11, 9.44, 0.47], "O29": [11.7, 0.06, 7.48], "O30": [7.08, 8.84, 8.51], "O31": [4.5, 5.6, 10.35], "O32": [4.26, 1.87, 5.38], "O34": [9.37, 3.22, 4.38], "O36": [10.58, 8.7, 6.26], "O38": [3.26, 2.56, 7.76], "O39": [1.66, 9.7, 9.52], "O40": [0.25, 4.39, 7.49], "O41": [1.41, 1.56, 9.93], "O42": [10.91, 6.74, 8.17], "O43": [7.18, 7.08, 3.04], "O44": [0.02, 0.72, 0.37], "O45": [6.11, 6.23, 7.75], "O46": [4.0, 7.79, 1.19], "O47": [9.23, 8.22, 9.79], "O48": [11.92, 8.14, 10.87], "O49": [6.71, 8.03, -0.76], "O51": [6.66, 2.4, 4.69], "O52": [9.68, 1.24, 2.63], "O53": [2.13, 4.82, 9.56], "O54": [4.53, 5.6, 2.17], "O55": [9.95, 5.46, 6.15], "O56": [11.8, 2.61, 3.31], "O58": [3.24, 7.35, 7.26], "O59": [8.29, 8.08, 5.2], "O60": [11.08, 5.5, 0.19], "O61": [4.21, 9.7, 7.43], "O62": [7.6, 10.37, 10.51], "O63": [10.44, 2.27, 8.31], "O65": [5.84, 7.39, 5.32], "O66": [2.42, 5.8, 0.53], "O68": [6.22, 2.46, 7.3], "O69": [6.01, 0.18, 5.95], "O70": [4.8, 1.8, 2.31], "O71": [7.03, 4.52, 10.55], "O72": [7.35, 5.26, 5.75], "O73": [3.24, 8.89, 4.96], "O74": [7.67, 2.23, 9.51], "O75": [2.54, 0.64, 3.11], "O76": [1.67, 9.53, 6.84], "O77": [2.28, 3.43, 5.45], "O78": [9.95, 3.86, 1.99], "O79": [9.86, 11.04, 8.91], "O80": [7.19, 1.33, 1.44], "O81": [5.03, 0.75, 9.51], "O82": [2.19, 6.5, 2.97], "O83": [5.55, 2.46, 11.68], "O84": [0.66, 10.43, 4.56], "O85": [9.42, 3.46, 11.09], "O86": [2.19, 0.69, 6.31], "O87": [8.85, 4.54, 8.7], "O88": [9.73, 9.94, 3.93], "O89": [4.4, 9.37, 10.79], "Si90": [6.14, 2.57, 1.5], "Si91": [6.88, 8.09, 4.26], "Si92": [2.92, 5.76, 10.59], "Si93": [1.05, 10.83, 6.02], "Si94": [3.26, 6.47, 1.8], "Si95": [10.23, 0.74, 7.9], "Si96": [10.22, 2.67, 3.14], "Si97": [5.95, 5.97, 6.16], "Si98": [5.83, 1.77, 5.91], "Si99": [2.88, 2.2, 6.23], "Si100": [3.17, 8.8, 6.57], "Si102": [3.71, 9.29, 0.63], "Si103": [1.64, 8.61, 10.7], "Si104": [1.27, 1.51, 11.54], "Si105": [9.42, 9.31, 5.36], "Si107": [7.75, 8.81, 10.03], "Si108": [11.34, 5.76, 6.94], "Si109": [9.73, 4.78, 0.65], "C110": [8.96, 0.64, 6.56]}}, {"charge": "−1", "unpaired_electrons": 1, "carriers": "on or beside the defect", "formation_energy_in_r2scan_ev": 11.55, "correction_included_in_hse06_ev": 0.11, "bonds_of_the_added_C": "Si at 1.81, La at 2.35, La at 2.62, La at 2.73 Å", "atoms_with_most_spin": [{"atom": "C110", "spin": 0.73}], "other_minima": [{"uncorrected_energy_over_this_in_hse06_ev": 0.13, "unpaired_electrons": 1}], "unpaired_electrons_tried_in_either_method": [1], "starts": {"HSE06": 3, "r²SCAN": 21}, "largest_force_ev_per_angstrom": 0.03, "relaxed_positions_of_atoms_that_moved_over_0.15_angstrom": {"La1": [4.86, 4.05, 3.86], "La2": [4.94, 7.8, 8.93], "La4": [0.56, 7.92, 4.17], "La5": [5.17, 3.12, 9.41], "La6": [7.25, 11.17, 7.87], "La7": [5.55, 0.1, 11.63], "La9": [8.43, 6.33, 8.63], "La10": [9.49, 0.44, 11.61], "La11": [11.21, 8.93, 8.55], "La13": [11.81, 3.69, 9.8], "La15": [6.3, 6.02, 0.65], "La16": [2.86, 0.16, 8.76], "La17": [11.74, 11.09, 2.41], "La18": [8.85, 5.62, 3.65], "La19": [8.43, 3.38, 6.44], "La20": [8.15, 11.55, 4.14], "O21": [4.47, 10.3, 1.56], "O22": [6.69, 3.96, 2.22], "O23": [2.69, 7.36, 10.17], "O24": [6.57, 9.61, 3.67], "O25": [8.65, 5.85, 1.05], "O26": [8.31, 10.02, 6.08], "O27": [0.51, 6.25, 5.94], "O28": [2.17, 9.44, 0.36], "O29": [11.66, 0.07, 7.49], "O30": [7.12, 8.83, 8.61], "O31": [4.52, 5.57, 10.29], "O32": [4.23, 1.94, 5.35], "O33": [2.77, 1.45, 0.69], "O34": [9.36, 3.33, 4.32], "O36": [10.6, 8.57, 6.16], "O37": [2.86, 3.32, 2.64], "O38": [3.23, 2.59, 7.71], "O39": [1.63, 9.69, 9.44], "O40": [0.04, 4.32, 7.46], "O41": [1.68, 1.64, 10.03], "O42": [10.75, 6.64, 8.27], "O43": [6.97, 7.07, 2.79], "O44": [0.12, 0.8, 0.39], "O45": [6.29, 6.23, 7.54], "O46": [4.03, 7.77, 1.17], "O47": [9.24, 8.17, 10.03], "O48": [11.98, 8.06, 10.79], "O49": [6.74, 7.8, -0.88], "O50": [4.48, 5.32, 5.8], "O51": [6.68, 2.32, 4.74], "O53": [2.14, 4.86, 9.48], "O54": [4.5, 5.53, 2.1], "O55": [9.64, 5.48, 6.28], "O56": [11.78, 2.54, 3.33], "O57": [9.98, 10.21, 0.85], "O58": [3.12, 7.35, 7.26], "O59": [8.42, 7.85, 4.71], "O60": [10.95, 5.44, -0.02], "O61": [4.19, 9.65, 7.39], "O62": [7.58, 10.28, 10.72], "O63": [10.64, 1.76, 9.28], "O65": [5.88, 7.53, 5.21], "O66": [2.41, 5.83, 0.47], "O67": [10.93, 6.39, 3.08], "O68": [6.14, 2.52, 7.29], "O69": [5.93, 0.16, 6.0], "O70": [4.93, 1.86, 2.27], "O71": [7.19, 4.59, 10.14], "O72": [6.96, 5.11, 5.2], "O73": [3.19, 8.86, 4.93], "O74": [7.58, 1.99, 9.65], "O75": [2.72, 0.66, 3.21], "O76": [1.62, 9.55, 6.79], "O77": [2.14, 3.42, 5.44], "O78": [10.05, 3.87, 1.98], "O79": [9.68, 10.74, 8.75], "O80": [7.24, 1.45, 1.19], "O81": [4.93, 0.77, 9.51], "O82": [2.19, 6.5, 2.95], "O83": [5.57, 2.75, 11.68], "O84": [0.63, 10.47, 4.53], "O85": [9.25, 3.29, 11.27], "O86": [2.15, 0.7, 6.31], "O87": [9.18, 4.06, 8.74], "O88": [9.8, 9.91, 3.96], "O89": [4.54, 9.31, 10.75], "Si90": [6.22, 2.66, 1.43], "Si91": [6.9, 8.08, 4.04], "Si92": [2.93, 5.77, 10.52], "Si93": [0.98, 10.86, 6.0], "Si94": [3.25, 6.45, 1.76], "Si95": [10.23, 0.74, 8.11], "Si96": [10.2, 2.66, 3.14], "Si97": [5.91, 6.07, 5.97], "Si98": [5.77, 1.76, 5.93], "Si99": [2.83, 2.22, 6.19], "Si100": [3.1, 8.79, 6.54], "Si101": [3.22, 1.82, 2.23], "Si102": [3.78, 9.26, 0.57], "Si103": [1.66, 8.6, 10.61], "Si104": [1.4, 1.58, 11.61], "Si105": [9.36, 9.1, 5.3], "Si106": [8.29, 3.39, 9.92], "Si107": [7.74, 8.78, 10.13], "Si108": [11.1, 5.7, 6.97], "Si109": [9.69, 4.71, 0.63], "C110": [9.08, 1.14, 6.77]}}, {"charge": "−2", "unpaired_electrons": 0, "lowest_of_the_charges_tried_at_fermi_levels": "above 4.03 eV", "formation_energy_in_r2scan_ev": 14.83, "correction_included_in_hse06_ev": 0.46, "bonds_of_the_added_C": "Si at 1.76, La at 2.33, La at 2.50, La at 2.55 Å", "other_minima": [{"uncorrected_energy_over_this_in_hse06_ev": 0.1, "unpaired_electrons": 0}], "unpaired_electrons_tried_in_either_method": [0], "starts": {"HSE06": 2, "r²SCAN": 12}, "largest_force_ev_per_angstrom": 0.014, "relaxed_positions_of_atoms_that_moved_over_0.15_angstrom": {"La1": [4.87, 4.05, 3.87], "La2": [4.93, 7.81, 8.93], "La4": [0.49, 7.92, 4.17], "La5": [5.18, 3.14, 9.4], "La6": [7.36, 11.14, 7.83], "La7": [5.57, 0.12, 11.62], "La9": [8.46, 6.37, 8.56], "La10": [9.51, 0.46, 11.57], "La11": [11.21, 8.96, 8.56], "La13": [11.77, 3.68, 9.79], "La15": [6.27, 6.01, 0.65], "La16": [2.85, 0.19, 8.77], "La17": [11.73, 11.09, 2.4], "La18": [8.79, 5.57, 3.63], "La19": [8.45, 3.37, 6.52], "La20": [8.24, 11.55, 4.31], "O21": [4.49, 10.31, 1.55], "O22": [6.71, 3.97, 2.25], "O23": [2.67, 7.38, 10.18], "O24": [6.57, 9.59, 3.66], "O25": [8.64, 5.84, 1.07], "O26": [8.15, 9.78, 6.1], "O27": [0.52, 6.26, 5.94], "O28": [2.17, 9.46, 0.37], "O29": [11.67, 0.09, 7.51], "O30": [7.13, 8.76, 8.65], "O31": [4.5, 5.6, 10.28], "O32": [4.23, 1.93, 5.35], "O33": [2.77, 1.46, 0.69], "O34": [9.39, 3.34, 4.36], "O36": [10.54, 8.5, 6.22], "O37": [2.87, 3.32, 2.65], "O38": [3.21, 2.6, 7.7], "O39": [1.62, 9.71, 9.46], "O40": [0.05, 4.31, 7.46], "O41": [1.68, 1.66, 10.03], "O42": [10.81, 6.64, 8.32], "O43": [6.91, 7.05, 2.77], "O44": [0.13, 0.81, 0.39], "O45": [6.27, 6.23, 7.53], "O46": [4.01, 7.78, 1.17], "O47": [9.22, 8.14, 10.08], "O48": [11.97, 8.08, 10.81], "O49": [6.7, 7.86, -0.76], "O50": [4.45, 5.32, 5.8], "O51": [6.68, 2.32, 4.74], "O53": [2.11, 4.87, 9.49], "O54": [4.48, 5.54, 2.12], "O55": [9.64, 5.52, 6.34], "O56": [11.79, 2.54, 3.33], "O57": [9.99, 10.22, 0.84], "O58": [3.11, 7.36, 7.25], "O59": [8.41, 7.75, 4.65], "O60": [10.95, 5.44, 0.01], "O61": [4.16, 9.65, 7.42], "O62": [7.59, 10.29, 10.71], "O63": [10.64, 1.74, 9.3], "O65": [5.86, 7.53, 5.21], "O66": [2.4, 5.84, 0.47], "O67": [10.91, 6.37, 3.09], "O68": [6.11, 2.57, 7.28], "O69": [5.94, 0.17, 6.02], "O70": [4.95, 1.87, 2.24], "O71": [7.21, 4.66, 10.13], "O72": [6.91, 5.11, 5.16], "O73": [3.2, 8.89, 4.94], "O74": [7.54, 2.07, 9.66], "O75": [2.75, 0.66, 3.2], "O76": [1.6, 9.54, 6.79], "O77": [2.14, 3.42, 5.43], "O78": [10.04, 3.84, 1.99], "O79": [9.7, 10.75, 8.79], "O81": [4.89, 0.82, 9.56], "O82": [2.17, 6.53, 2.95], "O83": [5.58, 2.86, 11.69], "O84": [0.61, 10.47, 4.54], "O85": [9.24, 3.3, 11.28], "O86": [2.15, 0.7, 6.3], "O87": [9.23, 4.11, 8.79], "O88": [9.81, 9.83, 4.04], "O89": [4.52, 9.34, 10.74], "Si90": [6.24, 2.69, 1.42], "Si91": [6.88, 8.06, 4.02], "Si92": [2.91, 5.78, 10.53], "Si93": [0.97, 10.87, 6.0], "Si94": [3.23, 6.47, 1.77], "Si95": [10.19, 0.77, 8.07], "Si96": [10.21, 2.65, 3.17], "Si97": [5.88, 6.07, 5.96], "Si98": [5.77, 1.77, 5.94], "Si99": [2.82, 2.22, 6.18], "Si100": [3.09, 8.8, 6.55], "Si101": [3.24, 1.83, 2.23], "Si102": [3.78, 9.28, 0.57], "Si103": [1.66, 8.62, 10.63], "Si104": [1.41, 1.59, 11.62], "Si105": [9.3, 8.99, 5.34], "Si106": [8.29, 3.45, 9.93], "Si107": [7.73, 8.77, 10.19], "Si108": [11.11, 5.72, 6.99], "Si109": [9.69, 4.71, 0.65], "C110": [9.04, 1.13, 6.79]}}]}